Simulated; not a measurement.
{"formula": "MgCdO2", "space_group": "Cm", "property": "lattice thermal conductivity", "of": {"temperature_K": 600}, "method": {"name": "the phonons' Boltzmann equation with three-phonon, four-phonon and isotope scattering, and wave-like tunnelling between branches, on forces from r²SCAN", "program": "The DFT code, phono3py 4.13 and FourPhonon 1.3, with our own scripts for the force constants", "known_error": "In our test of r²SCAN near 300 K on 44 crystals that are bonded in three dimensions, it lay typically 13% above single crystals' measured values and 50% above polycrystals', and one in ten was off by a factor of 2."}, "notes": ["Mg and Cd are ordered here on sites with like surroundings, over which a real sample may mix them at random. The conductivity is the ordered model's. Scattering by disorder is left out, so the disordered alloy's may be several times lower, above all where it mixes unlike masses.", "The conductivity is a mean over directions, for the perfect lattice as it is at 0 K, whether or not that survives to this temperature.", "The force constants were fitted to the forces in 178 randomly displaced supercells, with Born charges found by perturbation theory with r²SCAN.", "The strongest bonds set the cubic forces' share, which says little of a loosely held atom.", "The carriers' medians are weighted by the heat that each mode carries, and that of the free path needn't be the product of the other two. These medians follow whichever modes still carry the heat, so more scattering can raise them.", "The carriers' speed along a direction is only its part that way, and the figures that name no direction are of the mean.", "Branches are counted from the lowest at each wavevector.", "The phonons' mesh has 1,350 wavevectors, and a listed mode's share of the heat is that of all its equivalent wavevectors together. The modes nearest Γ also stand for the longer waves that the mesh misses, so their shares, and those of the lowest frequencies, depend on the mesh. The four-phonon rates are sampled at random, so the lifetime and share of a mode that is scattered mostly that way can be far off.", "Tunnelling between branches is in the conductivity, and is left out of the shares of the heat and of the medians.", "An element's sites are numbered in the order in which the structure lists them.", "Wavevectors q are in the reciprocal axes of the conventional cell.", "The remaining notes are on the crystal's structure and ground state.", "The gap of an oxide of Zn, Cd, In or tetravalent Sn in r²SCAN is often half the real one."], "caution": "The crystal's structure or ground state is in some doubt; see the notes after the results.", "structure": {"cell": {"a": 11.229, "b": 3.363, "c": 5.952, "beta": 99.67}, "sites": [["Mg", "2a", 0, 0, 0], ["Mg", "2a", 0.2581, 0, 0.7583], ["Cd", "2a", 0.5074, 0, 0.5137], ["Cd", "2a", 0.7488, 0, 0.2342], ["O", "2a", 0.0811, 0, 0.7308], ["O", "2a", 0.3088, 0, 0.4593], ["O", "2a", 0.549, 0, 0.1668], ["O", "2a", 0.8222, 0, 0.9148]], "relaxed_in": "r²SCAN", "starting_structure": "a calculated one from the Alexandria database"}, "values": {"conductivity_W_per_m_K": 6.5, "conductivity_by_axis_W_per_m_K": {"a": 4.8, "b": 9.4, "c": 5.5}, "principal_conductivities_W_per_m_K": [4.7, 5.5, 9.4], "isotopically_pure_conductivity_W_per_m_K": 6.6, "conductivity_in_100_nm_grains_W_per_m_K": 4.7, "conductivity_by_axis_within_one_100_nm_grain_W_per_m_K": {"a": 3.0, "b": 7.7, "c": 3.6}, "frequency_below_which_heat_is_carried_in_100_nm_grains_cm-1": {"50%": 76, "90%": 254}, "percent_of_heat_by_the_lowest_three_branches_in_100_nm_grains": 52, "lattice_thermal_diffusivity_mm2_per_s": 2.3, "isochoric_heat_capacity_MJ_per_m3_K": 2.8, "heat_carriers": {"median_free_path_nm": 21, "median_speed_km_per_s": 2.9, "median_lifetime_ps": 9.3, "percent_of_heat_capacity_that_carries_half_the_heat": 1.6}, "heat_carriers_along_the_best_direction": {"median_speed_km_per_s": 2.5, "median_lifetime_ps": 4.9, "percent_of_heat_capacity_that_carries_half_the_heat": 2.4}, "heat_carriers_along_the_worst_direction": {"median_speed_km_per_s": 2.1, "median_lifetime_ps": 17, "percent_of_heat_capacity_that_carries_half_the_heat": 0.22}, "frequency_below_which_heat_is_carried_cm-1": {"50%": 58, "90%": 219}, "percent_of_heat_by_frequency_cm-1": {"0 to 50": 43, "50 to 100": 29, "100 to 150": 8, "150 to 200": 6, "200 to 250": 8, "250 to 300": 2, "300 to 350": 2, "over 350": 4}, "percent_of_heat_by_branch": {"1": 19, "2": 28, "3": 16, "4": 6, "5": 5, "6": 2, "7 to 24": 24}, "modes_that_carry_the_most_heat": [{"branch": 3, "at": "q = (1/5, 0, 0)", "equivalent_wavevectors": 2, "frequency_cm-1": 38, "speed_km_per_s": 5.9, "lifetime_ps": 46, "percent_of_heat": 2.5}, {"branch": 3, "at": "q = (0, 0, 1/9)", "equivalent_wavevectors": 2, "frequency_cm-1": 36, "speed_km_per_s": 6.0, "lifetime_ps": 41, "percent_of_heat": 2.4}, {"branch": 2, "at": "q = (0, 1/15, 1/9)", "equivalent_wavevectors": 4, "frequency_cm-1": 26, "speed_km_per_s": 4.4, "lifetime_ps": 39, "percent_of_heat": 2.3}, {"branch": 2, "at": "q = (0, 0, 1/9)", "equivalent_wavevectors": 2, "frequency_cm-1": 18, "speed_km_per_s": 2.9, "lifetime_ps": 110, "percent_of_heat": 1.5}, {"branch": 3, "at": "q = (1/5, 0, −1/9)", "equivalent_wavevectors": 2, "frequency_cm-1": 49, "speed_km_per_s": 6.1, "lifetime_ps": 25, "percent_of_heat": 1.4}, {"branch": 2, "at": "q = (0, 1/15, 0)", "equivalent_wavevectors": 2, "frequency_cm-1": 25, "speed_km_per_s": 3.6, "lifetime_ps": 58, "percent_of_heat": 1.4}, {"branch": 2, "at": "q = (1/5, 1/15, 0)", "equivalent_wavevectors": 4, "frequency_cm-1": 29, "speed_km_per_s": 3.8, "lifetime_ps": 32, "percent_of_heat": 1.3}, {"branch": 3, "at": "q = (0, 1/15, 0)", "equivalent_wavevectors": 2, "frequency_cm-1": 36, "speed_km_per_s": 4.9, "lifetime_ps": 29, "percent_of_heat": 1.3}], "heat_capacity_weighted_anharmonic_linewidth_percent_of_frequency": 2.4, "cubic_forces_at_classical_thermal_displacements_percent_of_harmonic": 29, "four_phonon_percent_of_heat_carrying_phonons_scattering": 17, "tunnelling_percent_of_conductivity": 4}, "ground_state": {"method": "r²SCAN", "program": "dft", "energy_above_hull_meV_per_atom": 121, "magnetic_order": "none"}, "notes_on_the_results": {"notes": ["The direction of the lowest principal value lies 12° from the normal to b and c.", "The conductivity would be 23% higher without four-phonon scattering, and 4% lower in the relaxation-time approximation.", "Our own correction for the longest sound waves, which phono3py's mesh samples poorly, gives 10% of the conductivity.", "The grains' walls are taken to scatter every phonon. The conductivity in grains includes 0.28 W/(m K) of tunnelling, which was calculated again with the walls' scattering added to the modes' widths. The values by axis within one grain include tunnelling.", "Tunnelling isn't calculated again for the mean values without four-phonon scattering and with one isotope of each element, but is held at 0.27 W/(m K).", "By the fitted force constants, the lowest optical mode at Γ is 59 cm⁻¹, moving the atoms mostly along b, with 90% of its kinetic energy on Cd (47% on Cd2 and 44% on Cd1); and the lowest mode of the waves that double the cell, at the zone-boundary point q = (1, 0, 0), is 49 cm⁻¹, moving the atoms mostly along b, with 85% of its kinetic energy on Cd (80% on Cd2) and 12% on O. A mode can be low because its atoms are heavy, so these shares needn't show which atom is held most loosely.", "A separate calculation of its harmonic spectrum, by frozen waves, found no imaginary mode at its own wavevectors.", "The remaining notes are on the crystal's structure and ground state.", "Another structure of this formula, one from OQMD in space group R-3m, lies 62 meV per atom below the crystal."]}, "run_times": {"this_property": ["Drawing of randomly displaced supercells: 2 s on 4 vCPUs (AMD EPYC).", "r²SCAN single point, 146 runs: from 8 s (24 atoms, 15 k-points) to 32 s (40 atoms, 12 k-points) on 4 vCPUs (AMD EPYC), summing to 47 min.", "r²SCAN single point, 36 runs: from 8 s (40 atoms, 15 k-points) to 17 s (40 atoms, 18 k-points) on 16 vCPUs (AMD EPYC), summing to 6.8 min.", "r²SCAN DFPT permittivity and Born charges with their ground state (8 atoms, 216 k-points, further k-points of its own for the field's response): 75 s on 16 vCPUs (AMD EPYC).", "phono3py and FourPhonon, phonon Boltzmann transport with three-phonon scattering and randomly sampled four-phonon processes, after a fit of force constants to given forces (8 atoms, 1,350 three-phonon q-points): 8.7 min on 16 vCPUs (AMD EPYC).", "Together these used 7.6 vCPU-hours."]}}